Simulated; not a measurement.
{"formula": "CsK2PdO2", "space_group": "Pnnm", "property": "band gap", "method": {"name": "HSE06, without phonons or spin–orbit coupling", "program": "dft", "known_error": "In our one test on a magnet of a 4d or 5d metal HSE06's gap was about 2 eV wider than the measured one, and in 44 magnetic insulators of 3d metals it missed by 0.7 eV on average."}, "notes": ["Whether the gap is direct is judged in the zone of the magnetic cell, which is twice as large as the crystal's primitive cell and folds its bands.", "The remaining notes are on the crystal's structure and ground state.", "r²SCAN+rVV10 can choose the wrong magnetic order, or give one to a crystal that really has none."], "caution": "Some of these results are doubtful; see the notes after them.", "structure": {"cell": {"a": 6.012, "b": 10.282, "c": 4.599}, "sites": [["Cs", "2a", 0, 0, 0], ["K", "4g", 0.4197, 0.2279, 0], ["Pd", "2c", 0, 0.5, 0], ["O", "4g", 0.2267, 0.6343, 0]], "relaxed_in": "r²SCAN+rVV10", "starting_structure": "a calculated one from the Alexandria database"}, "values": {"band_gap_eV": 1.81, "gap_type": "indirect", "least_direct_gap_eV": 1.9, "sizes_of_the_largest_moments_within_atomic_spheres_μB": {"Pd": 0.5, "O": 0.21}}, "ground_state": {"method": "r²SCAN+rVV10", "program": "dft", "energy_above_hull_meV_per_atom": 60, "band_gap_eV": 0.31, "magnetic_order": "antiferromagnetic", "kind_of_order_is_decided_in_this_method": false}, "notes_on_the_results": {"notes": ["HSE06 can hold up moments and open a false gap in a compound of a 4d or 5d metal that is really a metal, as many ruthenates and molybdates are.", "The remaining notes are on the crystal's structure and ground state.", "The magnetic order is undecided, since the lowest states are too close to rank with confidence.", "The gap depends on the order: in r²SCAN+rVV10 and on the same k-points, another state, with a net moment of 1.0 μB per formula unit, has a gap that is 0.07 eV narrower."]}, "run_times": {"this_property": ["HSE06 single point with band energies (24 atoms, 16 k-points, bands at 8 k-points, spin-polarised): 2.9 min on 32 vCPUs (Intel Xeon)."]}}